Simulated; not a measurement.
{"formula": "CsGaF4", "space_group": "P4/mmm", "property": "relaxed structure and formation energy", "method": {"name": "r²SCAN", "program": "dft", "known_error": "On oxides and halides in our tests, it missed measured formation enthalpies by 0.07 eV per atom and volumes by 1% on average. Its competing phases and elements may have used any of our builds. Put on one zero, their energies agreed within 0.13 meV per atom in nine of ten, but about one magnetic run in fifty ended in another state."}, "notes": ["A learned potential took the relaxation's first steps, and DFT finished it. No distortion of lower symmetry was looked for, except any that an order of spins or orbitals brings, so the crystal may be unstable against one.", "The hull is built from a list of measured and predicted phases of these elements, in the same method. Most of those were relaxed by a learned potential and then loosely by DFT, which in a few left the potential's cell as it was.", "A label such as F1 counts that element's sites, in the structure's order.", "The formation energy is relative to bcc Cs, α-Ga and F₂ molecules.", "The gap of a halide in r²SCAN is typically 25 to 35% too narrow, by our tests."], "structure": {"cell": {"a": 3.88, "c": 6.453}, "sites": [["Cs", "1a", 0, 0, 0], ["Ga", "1d", 0.5, 0.5, 0.5], ["F", "2e", 0, 0.5, 0.5], ["F", "2h", 0.5, 0.5, 0.217]], "relaxed_in": "r²SCAN", "before_relaxation": {"source": "a calculated one, made by putting other elements into a structure from the Materials Project or the Crystallography Open Database and relaxing it with the learned potential PET-OMat", "space_group": "P4/mmm", "cell": {"a": 3.959, "c": 6.582}, "sites": [["Cs", "1a", 0, 0, 0], ["Ga", "1d", 0.5, 0.5, 0.5], ["F", "2e", 0, 0.5, 0.5], ["F", "2h", 0.5, 0.5, 0.218]]}}, "values": {"formation_energy_eV_per_atom": -3.024, "energy_above_hull_meV_per_atom": 0, "cohesive_energy_eV_per_atom": 4.2, "band_gap_eV": 6.43, "gap_is_direct": false, "least_direct_gap_eV": 6.84, "density_g_per_cm3": 4.76, "volume_Å3_per_atom": 16.19, "magnetic_order": "none", "dimensions_of_bonding": 3, "is_polar": false, "nearest_neighbours_Å": {"Ga–F": 1.83, "Cs–F": 3.08}, "neighbours": {"Cs": "8 F at 3.08 Å [distorted CsF₈ cube; 8 more F at 3.76 Å]", "Ga": "6 F (2 at 1.83 and 4 at 1.94 Å) [GaF₆ octahedron]", "F1": "2 Ga at 1.94 Å (180° apart)", "F2": "1 Ga at 1.83 Å and 4 Cs at 3.08 Å"}, "shortest_distances_of_other_pairs_Å": {"Cs–Cs": 3.88, "Ga–Ga": 3.88}, "lowest_mixture_of_other_formulas": [{"formula": "Cs3Ga2F9", "space_group": "P6_3/mmc", "share_of_atoms": 0.778, "formation_energy_eV_per_atom": -3.048, "structure_is_by_analogy": true}, {"formula": "GaF3", "space_group": "R-3c", "share_of_atoms": 0.222, "formation_energy_eV_per_atom": -2.903, "structure_is_from": "the Materials Project"}], "energy_above_that_mixture_meV_per_atom": -8}, "notes_on_the_results": {"notes": ["Through its 6 F, Ga shares corners with 4 Ga (Ga–F–Ga 180°). That count leaves out Cs.", "Another structure of this formula, one built by analogy with a form of CsVF₄, in space group Pmmn, lies 4 meV per atom below the crystal, which counts as a tie, and has nearly the same volume.", "No moments survive from a start with parallel spins.", "The band gap is indirect, from A to Γ. The least direct gap lies at Γ."]}, "run_times": {"relaxation_and_ground_state": ["r²SCAN single point, 2 runs (6 atoms): 7 s (100 k-points, spin-polarised) and 12 s (384 k-points) on 4 vCPUs (AMD EPYC).", "r²SCAN relaxation (6 atoms, 100 k-points, 6 steps): 12 s on 4 vCPUs (AMD EPYC).", "r²SCAN single point with band energies, 2 runs (6 atoms, 100 k-points): 4 s (bands at 6 k-points) and 7 s (bands at 66 k-points) on 4 vCPUs.", "Together these used 2.8 vCPU-minutes."]}}